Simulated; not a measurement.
{"formula": "Sr4BiSbO", "space_group": "Cmcm", "property": "refractive index and optical absorption", "method": {"name": "r²SCAN with spin–orbit coupling, by independent particles, with the shift that would give HSE06's gap without the coupling, and without excitons, local fields or phonons", "program": "dft", "known_error": "In our tests it missed 15 measured gaps of compounds of Tl, Pb or Bi by 0.4 eV on average, mostly too low, and eight refractive indices were 4% too high."}, "notes": ["Each transition is smeared by 0.1 eV, which limits how well an onset is placed.", "The remaining notes are on the crystal's structure and ground state.", "Without spin–orbit coupling, the gap in r²SCAN+rVV10 of a compound of Pb, Bi or Po can be far wider than the real one, as it is in PbTe and Bi₂Te₃.", "With spin–orbit coupling a gap in r²SCAN+rVV10 is usually too narrow, so it needn't be nearer the real one than the gap without."], "caution": "Some of these results are doubtful; see the notes after them.", "values": {"refractive_index_at_long_wavelengths": 2.79, "electronic_permittivity": 7.79, "refractive_index_at_589_nm": 3.26, "refractive_index_at_589_nm_by_polarisation": {"along a": 3.2, "along b": 3.39, "along c": 3.2}, "birefringence_at_long_wavelengths": 0.104, "birefringence_at_589_nm": 0.191, "abbe_number": null, "onset_of_direct_absorption_at_1_per_μm_eV": 1.41, "onset_above_band_gap_eV": 0.31, "onset_of_direct_absorption_at_10_per_μm_eV": 2.18, "direct_absorption_at_589_nm_per_μm": 8.6, "efficiency_of_an_ideal_solar_cell_0.5_μm_thick_by_direct_absorption_percent": 24.8}, "structure": {"cell": {"a": 7.036, "b": 17.355, "c": 7.04}, "sites": [["Sr", "4c", 0, 0.079, 0.25], ["Sr", "4c", 0, 0.4147, 0.25], ["Sr", "8d", 0.25, 0.25, 0], ["Bi", "4c", 0, 0.6101, 0.25], ["Sb", "4c", 0, 0.887, 0.25], ["O", "4c", 0, 0.2545, 0.25]], "relaxed_in": "r²SCAN+rVV10", "starting_structure": "a calculated one from the Alexandria database"}, "ground_state": {"method": "r²SCAN+rVV10", "program": "dft", "energy_above_hull_meV_per_atom": 1, "magnetic_order": "none"}, "notes_on_the_results": {"notes": ["Every transition is moved up by 0.22 eV, which without the coupling would make the least direct gap 1.64 eV, as in HSE06. The coupling narrows r²SCAN's least direct gap by 0.37 eV, to 1.06 eV, which the shift makes 1.27 eV. It narrows r²SCAN's band gap by 0.37 eV, and the same change turns the 1.46 eV in HSE06 into 1.10 eV.", "Some polarisation reaches 1 per μm at 1.27 eV, and at 1.91 eV all of them do, a spread of 0.64 eV. By axis, it is first reached at 1.27 eV along a, 1.91 eV along b and 1.27 eV along c.", "Up to 8 eV, the mean ε₂, smoothed by 0.1 eV, has a peak of 9.8 at 3.2 eV.", "Light of 589 nm lies above the direct gap, so the index there is the real part of a complex one, which we haven't tested and which can change fast with the wavelength. The mean index rises by 0.0596 from 656 to 486 nm, for an Abbe number of 38.0, which doesn't count, since the crystal absorbs at or near those wavelengths.", "Sunlight (AM1.5G) offers 44.3 mA/cm² above the band gap of 1.10 eV, of which a film 500 nm thick on a mirror, with no reflection at its front, absorbs 33.8 by direct transitions. With only the radiative loss of a perfect absorber with that gap, a film's efficiency would be 24.8%.", "Without the coupling, by the same functional and shift, absorption would reach 1 per μm at 1.64 eV, which is 0.18 eV above its band gap of 1.46 eV; the spread between polarisations would be 0.57 eV; at 589 nm the absorption would be 6.5 per μm and the index 3.31; a film's efficiency would be 25.0%."]}, "run_times": {"this_property": ["r²SCAN single point, 2 runs (14 atoms): 14 s (24 k-points) and 24 s (120 k-points) on 4 vCPUs (AMD EPYC).", "r²SCAN single point with band energies (14 atoms, 24 k-points, bands at 47 k-points): 11 s on 16 vCPUs (AMD EPYC).", "r²SCAN single point with band energies (14 atoms, 24 k-points, bands at 9 k-points): 16 s on 4 vCPUs (AMD EPYC).", "HSE06 single point (14 atoms, 36 k-points): 20 s on 16 vCPUs (AMD EPYC).", "r²SCAN+SOC single point with band energies (14 atoms, 24 k-points, with a search for the band edges over many further k-points): 12 s on 16 vCPUs (AMD EPYC).", "r²SCAN+SOC single point with independent-particle optics (14 atoms, 144 k-points, 1,152-point k-mesh for the optics, 384 bands): 15 min on 16 vCPUs (AMD EPYC).", "r²SCAN single point with independent-particle optics (14 atoms, 144 k-points, 1,152-point k-mesh for the optics, 192 bands): 78 s on 16 vCPUs (AMD EPYC).", "r²SCAN single point with independent-particle optics (14 atoms, 36 k-points, 192 bands, k·p interpolation between the k-points): 1.7 min on 4 vCPUs (AMD EPYC).", "Together these used 4.7 vCPU-hours."]}}